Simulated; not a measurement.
{"material": "P6₃/mmc La(0001) on P-3m1 SiTe₂(0001)", "family": "joints between two conductors", "design": {"substrate": "SiTe2", "film": "La", "fit": 1}, "method": "One abrupt interface between two stoichiometric slabs in vacuum, at 0 K, with the film strained to the substrate. Each crystal was relaxed beforehand in r²SCAN+rVV10 in VASP. The learned potential PET-MAD ranked its faces and endings, and with D3 chose the arrangement, and but for a ferromagnet set the film's thinning and inner displacements and each slab's far face, which DFT holds as they are. r²SCAN+rVV10 in our DFT code (PAW, 480 eV, dipole correction) relaxed up to 6 Å on each side of the interface, and the same atoms of each slab alone, for up to three pairs of endings. The values are those of the pair with the highest work of separation less what its two cuts cost in the potential.", "check_against_measurements": {"summary": "The works were compared with published values for 30 pairs. The 6 pairs of solid elements, whose values rest on estimated surface energies, were 0.27 J/m² off (root mean square), but the 24 of a metal on a carbide, nitride or boride, mostly measured as liquid drops and then raised by 28% (the median by which the solid metals' calculated surface energies exceed their liquids' measured surface tensions), were 1.3 J/m² too high on average, and their differences hardly beat predicting none (1.15 against 1.26 J/m²). The work functions of 41 faces, nearly all of elements, were 0.31 eV off, and 0.11 eV too low on average. Works between other compounds, and the distance, are unchecked. About a fifth of the library was added after this comparison: most of its magnets, ordered alloys and semimetals, every crystal of over 24 atoms, and those with Pr, Nd or a noble gas.", "properties": {"work of separation": {"bar": "missed, with an error in a change of 1.18 J/m², against a bar of 0.45 and 1.44 for predicting no change", "least_change_taken_as_resolved": "1.45 J/m²"}, "contact potential": {"bar": "missed, with an error in a change of 0.41 eV, against a bar of 0.30 and 0.82 for predicting no change", "least_change_taken_as_resolved": "0.45 eV"}}}, "warnings": ["Nothing tests whether the two crystals would react, or whether this interface could be grown. Other faces, endings or oxygen contents can give very different values."], "substrate": {"formula": "SiTe2", "space_group": "P-3m1", "lattice_lengths_A": [3.786, 3.786, 6.783], "face": "(0001)", "cells_in_the_ending": 1, "outer_planes_before_relaxing": "Te, Si at 1.6 Å", "bare_work_function_eV": 5.05}, "film": {"formula": "La", "space_group": "P6_3/mmc", "lattice_lengths_A": [3.75, 3.75, 11.956], "face": "(0001)", "cells_in_the_ending": 1, "outer_planes_before_relaxing": "La, La at 3.0 Å", "bare_work_function_eV": 3.34}, "fit": "1 cell of La(0001) on 1 of SiTe₂(0001), with [2-1-10] along [11-20], in 12.4 Å² and 10 atoms; the film is strained by +0.9% and +0.9% in the plane and −0.9% along its normal", "values": {"work_of_separation_J_per_m2": 2.42, "shortest_distance_across_A": 3.21, "contact_potential_eV": -1.71}, "standard_errors": {}, "definitions": {"work_of_separation_J_per_m2": "The energy to part the interface into two relaxed slabs, with the film still strained.", "shortest_distance_across_A": "The shortest distance between an atom of the substrate and one of the film.", "contact_potential_eV": "The film's work function less the substrate's, on the bare faces that join."}, "search": ["the learned potential PET-MAD, with D3's dispersion, relaxed 32 placings, and has a work of separation of 2.48 J/m² for this one", "SiTe₂ ends, before relaxing and in one cell of its face, in Te, Si at 1.6 Å", "La ends, before relaxing and in one cell of its face, in La, La at 3.0 Å"], "other_endings": [], "bonding": "shortest distance across 3.21 Å (La–Te, the film's atom first); contacts within 1.17 times their covalent radii and 0.7 Å of both atoms' shortest: La–Te 24.2 per nm² at 3.21–3.25 Å", "structure": {"cell_A": [[3.786, 0.0, 0.0], [-1.893, 3.279, 0.0], [0.0, 0.0, 34.56]], "symbols": "Te Si Te Te Si Te La La La La", "substrate_atoms": 6, "positions_from_the_learned_potential_A": [[1.91, 1.08, 6.81], [-1.87, 3.28, 8.42], [0.02, 2.18, 10.04], [1.92, 1.1, 13.38], [0.02, 0.01, 14.87], [0.03, 2.2, 16.71], [0.32, 2.42, 27.75], [0.33, 0.23, 25.01], [2.22, 1.3, 21.95], [0.07, 0.03, 19.1]], "relaxed_positions_A": [[1.91, 1.08, 6.81], [-1.87, 3.28, 8.42], [0.02, 2.18, 10.04], [1.96, 1.13, 13.42], [0.07, 0.03, 14.93], [0.09, 2.23, 16.79], [0.21, 2.33, 27.8], [0.22, 0.14, 25.06], [2.09, 1.24, 22.02], [0.12, 0.07, 19.17]], "largest_force_eV_per_A": 0.061}, "run_times": ["structure search with the learned potential PET-MAD and D3 (10 atoms): 58 s on 16 vCPUs (AMD EPYC).", "r²SCAN+rVV10 relaxation of a slab in our DFT code, 2 runs (6 to 10 atoms): 26 to 36 s each on 16 vCPUs (AMD EPYC, Intel Xeon).", "r²SCAN+rVV10 single point of a slab in our DFT code, 2 runs (6 to 10 atoms): 11 to 16 s each on 16 vCPUs (AMD EPYC, Intel Xeon).", "r²SCAN+rVV10 relaxation of a slab in our DFT code (4 atoms): 40 s on 16 vCPUs (Intel Xeon).", "r²SCAN+rVV10 single point of a slab in our DFT code (4 atoms): 11 s on 16 vCPUs (AMD EPYC)."]}